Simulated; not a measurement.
{"material": "amorphous SiO₂/largely crystalline HfO₂ with an oxide layer of 75% Be and 25% Ge", "family": "dipole layers between amorphous silica and largely crystalline hafnia", "design": {"dopant": "Be", "codopant": "Ge", "share": 25}, "added_cations_1e14_per_cm2": {"Be": 5.44, "Ge": 1.81}, "method": "Learned potentials made this structure. NEP89 quenched the two films, and PET-MAD relaxed them, and then, with every mass set to 25 u, melted the middle of the stack at 5000 K, held it at 3200 K for 4.5 ps, cooled it to 1400 K in 9 ps and then to 100 K, and relaxed it. r²SCAN at 500 eV (PAW, Γ point, dipole correction) then relaxed it for up to 12 steps, towards 0.12 eV/Å. Atoms tagged 0 stayed where the potentials put them, and those tagged 2 moved as one body. The undoped stacks' and crystalline oxides' values were calculated beforehand in the DFT code, with the same PAW files. A threshold shift is the vacuum step of a blank, which is the same stack with a layer of HfO₂, less this stack's.", "check_against_measurements": "This method missed its check: for six elements, differences between mean shifts were 0.32 V off, where 0.25 was allowed and predicting no change gives 0.44. That supports a large change's direction, and not its size. The other quantities are unchecked. No measured shift was compared for Be. No measured shift was compared for Ge.", "limits": "There is no silicon channel, gate metal or fixed charge, and the layer was put at the interface by hand. The potentials have no explicit long-range electrostatics. PET-MAD's energies favour large dipoles more than r²SCAN's do, so it probably exaggerates differences between layers. The slab's free faces can set its gap. The melt's height is fixed by an assumed volume for each oxide, which the added thickness mostly repeats.", "note": "This is one small glass. Its step scatters from glass to glass by 0.6 to 1.2 V, depending on the layer, so only the mean of many is a prediction. A state's shares are as the DFT code divides it among the atoms, and another division would give other shares.", "zero_of_the_shifts": "The blank only adds HfO₂ to HfO₂, which should shift nothing, yet its vacuum step lies 0.26 ± 0.05 V from that of the stack with no layer, for an unknown cause. So the zero of these shifts is unsure by about that much, and those from the blank were mostly more negative than the measured ones.", "threshold_shift_of_all_cells_V": {"mean": 0.095, "standard_error": 0.079, "cells": 124, "mean_from_the_stack_with_no_layer": 0.355}, "r2SCAN": {"vacuum_step_hafnia_less_silica_eV": -1.98, "slab_gap_eV": 4.163, "highest_filled_state_shares": {"O": 0.93, "Si": 0.0, "Hf": 0.04, "Be": 0.02, "Ge": 0.01}, "lowest_empty_state_shares": {"O": 0.39, "Si": 0.0, "Hf": 0.6, "Be": 0.0, "Ge": 0.0}, "threshold_shift_V": 0.284, "largest_force_left_eV_per_angstrom": 0.106, "dopants": {"Be": {"effective_coordination_number": 2.86, "oxygen_bond_angstrom": 1.555, "share_of_its_oxygens_on_Si": 0.46, "share_of_its_oxygens_on_Hf": 0.54}, "Ge": {"effective_coordination_number": 3.97, "oxygen_bond_angstrom": 1.748, "share_of_its_oxygens_on_Si": 0.75, "share_of_its_oxygens_on_Hf": 0.12}}, "Si_O_Si_bridges": 41, "oxygens_on_one_Si": 14, "O_O_bonds": 0}, "structure_from_the_learned_potentials": {"cell_angstrom": [10.5, 10.5, 28.0], "elements": "O O O O O Si Si O O O O O O O Si O O Si O O O Si Si Si Si O O Si O O O Si O Si O O O O O O O Si O O O Si O Si O O Si Si O O Si O Si O O Si Si O O O Si O Si O O Si O Si O O O O Hf Hf O Hf Hf O O O O O O O O Hf O O Hf Hf O Hf O Hf Hf O O O Hf O Hf Hf O Hf O Hf O O O O Hf O Hf Hf O Hf O Hf O Hf O O O O O O O O O O O O O O O Hf Hf Hf O O Be Be O O O O O Be O O O Ge Ge Be Be Be O O", "tags": "000100001100000111100001011101001111100100100110101111101101001110011110211212212211111222212122211111211222112122121222111211122212112221212112111111111111111111", "positions_angstrom": [[8.595, 2.858, 5.199], [7.49, 2.323, 7.509], [4.572, 2.184, 7.793], [5.04, 4.737, 11.694], [8.938, 7.068, 8.45], [7.246, 3.088, 6.1], [4.482, 1.883, 6.204], [7.182, 4.684, 6.382], [7.494, 3.643, 11.984], [2.893, 0.802, 9.543], [0.291, 10.341, 7.863], [3.583, 8.041, 5.747], [9.866, 8.601, 6.157], [5.073, 6.066, 6.311], [10.054, 2.414, 5.801], [9.924, 4.31, 11.973], [2.86, 8.433, 10.324], [4.445, 1.3, 9.19], [3.262, 4.515, 9.85], [5.875, 2.416, 5.52], [7.478, 7.368, 6.349], [3.532, 6.531, 6.351], [8.811, 2.454, 8.431], [8.751, 6.663, 15.263], [6.568, 6.095, 6.886], [8.784, 3.621, 9.556], [4.972, 10.203, 9.382], [2.284, 2.874, 13.696], [2.935, 6.519, 7.872], [2.855, 6.213, 11.816], [10.207, 0.818, 5.463], [3.209, 9.513, 6.334], [9.652, 7.015, 16.622], [0.203, 9.286, 11.617], [2.254, 1.262, 13.701], [2.756, 3.574, 12.316], [8.967, 1.128, 9.336], [2.65, 5.409, 5.537], [6.499, 6.269, 8.507], [5.199, 1.936, 10.486], [4.184, 0.282, 5.959], [2.167, 3.931, 6.078], [1.321, 6.188, 9.71], [8.343, 9.506, 7.976], [10.048, 2.59, 7.411], [7.659, 6.866, 9.527], [4.025, 0.101, 12.158], [9.527, 10.202, 8.873], [8.169, 5.831, 10.655], [0.786, 3.398, 5.375], [3.468, 4.744, 11.432], [2.655, 10.331, 13.002], [10.049, 9.417, 10.161], [6.57, 10.409, 11.949], [1.933, 7.169, 10.871], [2.064, 4.099, 7.713], [3.383, 9.701, 9.446], [2.812, 9.101, 14.02], [1.741, 9.798, 5.739], [8.598, 4.332, 11.009], [8.673, 8.107, 7.181], [3.147, 9.31, 7.937], [0.706, 7.744, 11.735], [7.843, 6.028, 18.441], [9.319, 9.468, 14.26], [3.262, 2.797, 5.674], [2.335, 5.307, 8.783], [7.087, 8.105, 10.358], [0.968, 3.636, 14.257], [5.343, 0.987, 11.83], [5.514, 2.075, 13.022], [0.245, 10.005, 6.273], [3.946, 2.805, 22.734], [5.141, 2.833, 19.084], [2.58, 4.448, 16.933], [1.505, 2.804, 22.795], [8.911, 1.219, 18.673], [2.654, 4.554, 22.369], [9.154, 8.053, 20.78], [0.904, 10.178, 17.031], [0.066, 6.303, 21.271], [9.195, 9.809, 22.731], [0.016, 4.533, 17.157], [2.593, 2.789, 18.866], [9.183, 2.265, 13.849], [4.493, 7.952, 17.18], [7.109, 6.824, 15.526], [9.194, 2.808, 22.733], [6.753, 2.806, 22.788], [2.653, 1.053, 22.368], [6.434, 1.056, 20.97], [5.15, 6.237, 19.189], [7.9, 4.555, 22.362], [3.852, 4.6, 18.655], [1.504, 9.802, 22.794], [0.067, 2.805, 21.265], [9.157, 1.062, 20.777], [1.157, 2.886, 17.5], [3.85, 1.063, 18.695], [10.439, 9.813, 15.34], [3.428, 3.136, 14.852], [2.104, 1.341, 16.472], [2.653, 8.052, 22.371], [10.212, 1.373, 17.178], [1.299, 6.235, 17.052], [5.315, 6.306, 21.26], [6.43, 4.556, 20.971], [7.901, 8.055, 22.363], [7.332, 8.446, 17.972], [6.415, 2.386, 17.215], [3.906, 1.056, 20.783], [4.623, 6.987, 14.551], [6.754, 6.306, 22.786], [3.947, 9.808, 22.74], [9.069, 7.86, 18.53], [3.905, 8.06, 20.784], [3.332, 8.315, 18.676], [7.903, 1.056, 22.36], [1.182, 1.055, 20.979], [0.069, 9.803, 21.264], [2.603, 6.294, 18.656], [9.19, 4.63, 18.704], [4.577, 1.544, 16.813], [5.316, 2.805, 21.262], [10.394, 6.334, 19.14], [7.957, 3.106, 18.368], [7.223, 0.738, 17.886], [1.18, 4.556, 20.983], [1.506, 6.303, 22.801], [3.949, 6.306, 22.737], [9.976, 9.771, 18.72], [6.754, 9.806, 22.789], [1.527, 8.238, 17.376], [2.356, 10.207, 18.576], [9.151, 4.561, 20.778], [3.902, 4.56, 20.781], [9.195, 6.305, 22.742], [10.383, 2.84, 19.191], [1.182, 8.05, 20.982], [6.165, 6.918, 17.526], [5.315, 9.806, 21.265], [4.072, 5.133, 15.348], [4.813, 9.835, 19.186], [6.431, 8.057, 20.972], [6.644, 8.75, 11.617], [8.09, 1.574, 14.612], [9.071, 7.872, 14.256], [7.156, 2.334, 15.492], [7.944, 10.403, 14.435], [2.389, 6.504, 15.347], [9.618, 9.731, 12.696], [3.434, 1.888, 15.868], [1.504, 10.192, 11.868], [5.693, 4.571, 14.288], [6.528, 8.366, 13.179], [5.972, 3.76, 12.806], [9.796, 3.846, 13.681], [6.928, 9.839, 13.39], [6.092, 7.362, 14.286], [3.219, 7.712, 14.6], [9.14, 5.222, 14.619], [5.171, 4.897, 17.006]]}, "structure_after_r2SCAN": {"cell_angstrom": [10.5, 10.5, 28.0], "elements": "O O O O O Si Si O O O O O O O Si O O Si O O O Si Si Si Si O O Si O O O Si O Si O O O O O O O Si O O O Si O Si O O Si Si O O Si O Si O O Si Si O O O Si O Si O O Si O Si O O O O Hf Hf O Hf Hf O O O O O O O O Hf O O Hf Hf O Hf O Hf Hf O O O Hf O Hf Hf O Hf O Hf O O O O Hf O Hf Hf O Hf O Hf O Hf O O O O O O O O O O O O O O O Hf Hf Hf O O Be Be O O O O O Be O O O Ge Ge Be Be Be O O", "tags": "000100001100000111100001011101001111100100100110101111101101001110011110211212212211111222212122211111211222112122121222111211122212112221212112111111111111111111", "positions_angstrom": [[8.595, 2.858, 5.199], [7.49, 2.323, 7.509], [4.572, 2.184, 7.793], [5.246, 4.775, 11.532], [8.938, 7.068, 8.45], [7.246, 3.088, 6.1], [4.482, 1.883, 6.204], [7.182, 4.684, 6.382], [7.69, 3.678, 12.037], [3.02, 0.801, 9.574], [0.291, 10.341, 7.863], [3.583, 8.041, 5.747], [9.866, 8.601, 6.157], [5.073, 6.066, 6.311], [10.054, 2.414, 5.801], [10.074, 4.444, 11.89], [3.021, 8.446, 10.315], [4.55, 1.303, 9.172], [3.38, 4.569, 9.766], [5.875, 2.416, 5.52], [7.478, 7.368, 6.349], [3.532, 6.531, 6.351], [8.811, 2.454, 8.431], [8.984, 6.925, 15.168], [6.568, 6.095, 6.886], [8.836, 3.636, 9.545], [5.088, 10.209, 9.277], [2.475, 3.068, 13.604], [2.935, 6.519, 7.872], [3.044, 6.261, 11.778], [10.207, 0.818, 5.463], [3.209, 9.513, 6.334], [9.849, 7.319, 16.536], [0.398, 9.41, 11.57], [2.41, 1.457, 13.626], [2.958, 3.634, 12.182], [8.954, 1.124, 9.334], [2.65, 5.409, 5.537], [6.499, 6.269, 8.507], [5.357, 1.981, 10.406], [4.184, 0.282, 5.959], [2.167, 3.931, 6.078], [1.386, 6.202, 9.769], [8.343, 9.506, 7.976], [10.048, 2.59, 7.411], [7.661, 6.878, 9.517], [4.225, 0.215, 12.133], [9.527, 10.202, 8.873], [8.177, 5.853, 10.648], [0.786, 3.398, 5.375], [3.664, 4.814, 11.325], [2.825, 10.524, 12.936], [10.134, 9.453, 10.159], [6.765, 10.562, 11.865], [2.073, 7.213, 10.874], [2.064, 4.099, 7.713], [3.504, 9.709, 9.414], [2.962, 9.359, 14.025], [1.741, 9.798, 5.739], [8.709, 4.384, 10.98], [8.673, 8.107, 7.181], [3.147, 9.31, 7.937], [0.889, 7.865, 11.754], [8.022, 6.507, 18.439], [9.54, 9.737, 14.203], [3.262, 2.797, 5.674], [2.335, 5.307, 8.783], [7.131, 8.153, 10.316], [1.207, 3.918, 14.145], [5.52, 1.119, 11.792], [5.648, 2.215, 12.976], [0.245, 10.005, 6.273], [4.14, 3.265, 22.617], [5.359, 3.273, 18.964], [2.82, 4.808, 16.824], [1.698, 3.264, 22.678], [9.126, 1.677, 18.554], [2.848, 5.014, 22.252], [9.348, 8.513, 20.663], [1.116, 10.576, 16.962], [0.259, 6.763, 21.153], [9.388, 10.269, 22.613], [0.255, 4.939, 17.067], [2.792, 3.208, 18.79], [9.495, 2.475, 13.926], [4.71, 8.382, 17.066], [7.344, 7.052, 15.425], [9.388, 3.268, 22.616], [6.946, 3.266, 22.67], [2.847, 1.514, 22.251], [6.628, 1.516, 20.852], [5.339, 6.695, 19.059], [8.094, 5.015, 22.244], [4.085, 5.006, 18.539], [1.698, 10.262, 22.676], [0.261, 3.265, 21.147], [9.35, 1.522, 20.66], [1.376, 3.294, 17.404], [4.041, 1.472, 18.586], [10.601, 10.119, 15.327], [3.618, 3.395, 14.742], [2.344, 1.706, 16.422], [2.847, 8.512, 22.253], [10.44, 1.793, 17.076], [1.514, 6.634, 16.96], [5.509, 6.766, 21.143], [6.623, 5.016, 20.854], [8.094, 8.515, 22.245], [7.584, 8.868, 17.685], [6.633, 2.799, 17.051], [4.1, 1.516, 20.666], [4.847, 7.272, 14.506], [6.947, 6.766, 22.669], [4.14, 10.268, 22.623], [9.263, 8.298, 18.405], [4.099, 8.52, 20.666], [3.551, 8.714, 18.569], [8.097, 1.516, 22.243], [1.376, 1.515, 20.862], [0.263, 10.263, 21.146], [2.816, 6.688, 18.54], [9.392, 5.094, 18.583], [4.807, 1.923, 16.725], [5.51, 3.265, 21.144], [10.607, 6.78, 19.023], [8.205, 3.575, 18.106], [7.422, 1.189, 17.828], [1.374, 5.016, 20.866], [1.7, 6.763, 22.684], [4.143, 6.766, 22.62], [10.174, 10.216, 18.628], [6.948, 10.266, 22.671], [1.719, 8.635, 17.294], [2.56, 10.598, 18.512], [9.345, 5.022, 20.661], [4.096, 5.02, 20.663], [9.388, 6.765, 22.625], [10.573, 3.3, 19.081], [1.376, 8.51, 20.864], [6.38, 7.327, 17.384], [5.509, 10.267, 21.148], [4.244, 5.426, 15.239], [5.029, 10.272, 19.074], [6.625, 8.517, 20.854], [6.787, 8.884, 11.553], [8.296, 1.801, 14.527], [9.313, 8.137, 14.173], [7.296, 2.595, 15.306], [8.142, 10.638, 14.34], [2.591, 6.838, 15.267], [9.882, 9.992, 12.656], [3.662, 2.21, 15.782], [1.716, 10.309, 11.773], [5.832, 4.841, 14.15], [6.765, 8.539, 13.107], [6.131, 3.891, 12.758], [10.011, 4.069, 13.62], [7.165, 10.013, 13.294], [6.328, 7.547, 14.199], [3.445, 8.009, 14.569], [9.381, 5.483, 14.533], [5.396, 5.277, 16.88]]}, "run_times": ["melt and quench of 2 cells with the learned potential PET-MAD, 64 runs (162 atoms): 2,275 to 5,627 s each on 4 vCPUs (AMD EPYC, Intel Xeon).", "r²SCAN relaxation, 128 runs (162 atoms): 109 to 960 s each on 16 vCPUs (AMD EPYC, Intel Xeon).", "HSE06 single point, 4 runs (162 atoms): 334 to 816 s each on 16 vCPUs (AMD EPYC, Intel Xeon)."]}